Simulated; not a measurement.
{"material": "amorphous Ge₁₅S₅₀Se₃₅", "nominal_atomic_percent": {"Ge": 15.0, "S": 50.0, "Se": 35.0}, "how_its_cells_were_made": "A learned potential (a NEP) cooled 6 melts of about 100 atoms (starting temperature 1200 K) at 0.7 K/ps, under 0.3 GPa, and another, PET-MAD, annealed them. VASP, in r²SCAN+rVV10 without spin, then relaxed each glass's atoms and volume at 0 K. The melts were cooled under a load, which was chosen to bring six trial glasses near their measured densities. So fast a quench leaves more disorder than a real glass has, and the composition may really crystallise or unmix.", "cell": "Number 2 of 6. One cell's values scatter about the glass's.", "atoms_in_the_cell": {"Ge": 15, "S": 50, "Se": 35}, "structure": {"method": "A learned potential's quench, last relaxed in r²SCAN+rVV10 by our DFT code.", "cubic_cell_side_angstrom": 14.23, "positions_angstrom": {"Ge": [[4.8, 0.67, 5.43], [10.25, 12.9, 4.0], [5.68, 3.5, 7.03], [10.68, 1.47, 4.92], [5.4, 12.28, 6.8], [6.95, 1.32, 12.63], [13.73, 0.58, 13.37], [10.34, 0.05, 12.42], [7.02, 4.35, 10.25], [10.0, 9.72, 7.85], [12.81, 7.66, 8.06], [1.38, 5.32, 8.56], [10.85, 11.25, 10.34], [5.06, 13.35, 12.95], [1.99, 12.55, 0.18]], "S": [[9.6, 9.25, 1.11], [6.34, 2.26, 5.29], [9.35, 14.06, 5.69], [2.33, 4.27, 6.82], [6.56, 8.77, 3.25], [10.85, 7.87, 6.95], [2.99, 11.37, 8.87], [11.05, 4.98, 12.45], [11.16, 1.58, 11.0], [2.4, 6.06, 3.94], [0.05, 9.11, 7.14], [0.81, 5.04, 11.83], [9.39, 12.66, 11.23], [5.64, 5.66, 6.48], [10.97, 5.1, 1.52], [0.45, 14.08, 5.84], [1.2, 7.73, 13.75], [12.39, 10.09, 3.11], [12.48, 0.3, 10.13], [12.14, 2.11, 6.5], [11.94, 13.55, 13.81], [7.65, 3.4, 12.22], [3.15, 9.4, 3.68], [1.76, 7.95, 7.02], [3.85, 10.65, 7.15], [1.01, 0.26, 0.73], [12.57, 10.95, 11.73], [7.31, 11.82, 7.87], [0.92, 14.21, 7.9], [0.88, 3.81, 13.41], [10.17, 4.29, 9.05], [13.9, 9.87, 10.61], [8.48, 3.04, 2.84], [4.36, 7.89, 0.49], [7.53, 7.15, 4.05], [11.45, 11.41, 8.18], [8.7, 0.56, 13.84], [2.25, 7.36, 8.93], [3.58, 12.26, 1.73], [9.64, 3.42, 4.47], [8.58, 12.2, 2.7], [6.14, 14.1, 11.13], [0.26, 11.13, 0.16], [5.7, 12.98, 4.69], [5.32, 1.01, 14.15], [2.94, 12.84, 12.39], [3.16, 8.07, 13.1], [3.6, 2.97, 7.77], [8.01, 6.79, 12.6], [1.59, 3.87, 10.24]], "Se": [[8.17, 10.31, 6.44], [0.29, 0.31, 11.17], [11.57, 0.4, 3.02], [4.0, 3.06, 2.78], [0.91, 12.11, 8.47], [6.01, 5.55, 4.26], [7.0, 10.51, 11.97], [0.86, 9.21, 1.09], [13.42, 5.42, 7.61], [2.35, 4.54, 2.23], [9.82, 11.36, 1.04], [2.92, 1.35, 4.1], [0.44, 6.99, 3.8], [5.05, 9.26, 4.84], [9.39, 9.37, 10.09], [11.83, 4.95, 10.38], [7.51, 6.38, 0.55], [5.22, 9.52, 10.68], [13.1, 2.84, 13.69], [2.53, 11.49, 3.54], [11.13, 8.4, 2.72], [10.15, 7.0, 12.78], [5.98, 11.32, 13.89], [12.98, 7.83, 10.44], [11.66, 11.18, 4.91], [13.15, 5.28, 4.43], [7.01, 2.54, 8.74], [9.85, 3.28, 1.07], [14.11, 1.93, 5.51], [5.93, 7.72, 9.43], [5.02, 5.64, 10.24], [8.64, 5.86, 9.31], [12.89, 4.27, 2.33], [5.3, 5.8, 0.52], [4.4, 14.22, 7.67]]}}, "density": {"method": "The volume that VASP's r²SCAN+rVV10 gave after the learned potential's quench.", "known_error": "It was about 4% under the measured density in 32 chalcogenide glasses and films.", "g_per_cm3": 3.14}, "thermal_conductivity": {"method": "Calculated by the harmonic theory of Allen and Feldman, in r²SCAN+rVV10 without spin, by our plane-wave PAW DFT code. That relaxed the cell's atoms again at its volume, to 0.003 eV/Å, and found its force constants by perturbation theory, at 300 eV and Γ. They were interpolated to 4×4×4 wavevectors, with the long-ranged forces of the Born charges. A mode's diffusivity sums its couplings to the others by the heat flux, and we gave that sum's delta function a Gaussian's standard deviation of 0.5 meV, which is four spacings of the lower half of the modes. The modes have Bose–Einstein statistics, and the structure is frozen at every temperature. Anharmonicity, the long free paths of sound waves, any electrons' heat and a film's interfaces are left out.", "known_error": "It usually reads low, and it failed its check on changes. For about 35 chalcogenide glasses and films at room temperature, it gave a median of about 0.75 of the measured value, and 0.6 to 1.15 for eight in ten. Most bulk selenides read about 0.7, as did Ge₂Sb₂Te₅, the best-measured film, while one laboratory's films and two Te-rich glasses mostly read high. It followed the changes among bulk Ge–Ga–Se glasses, but among like tellurides it did worse than assuming none. Other temperatures are unchecked, and many such glasses soften or crystallise below 600 K.", "at_300_k_w_per_m_k": 0.147, "along_x_y_and_z_at_300_k_w_per_m_k": [0.166, 0.16, 0.115], "by_temperature_w_per_m_k": {"100 K": 0.132, "150 K": 0.14, "200 K": 0.144, "250 K": 0.146, "300 K": 0.147, "400 K": 0.149, "500 K": 0.149, "600 K": 0.15}}, "dielectric_response": {"method": "Perturbation theory in r²SCAN+rVV10 by our DFT code, on one shifted k-point, with the ions' part from the harmonic modes at Γ. One soft mode can dominate that part in a cell.", "known_error": "These weren't checked against measurements, and defect levels in a quenched cell's gap can inflate them. In 99 chalcogenide cells the electronic constant was a median 6% above that of a method in VASP, and the static one 9%.", "electronic_dielectric_constant": 5.42, "static_dielectric_constant": 6.53, "mean_born_charges_e": {"Ge": 2.55, "S": -0.68, "Se": -0.12}}, "run_times": ["r²SCAN+rVV10 relaxation, perturbation theory with a field and Allen–Feldman sums in our DFT code (100 atoms): 844 s on 16 vCPUs (AMD EPYC)."]}